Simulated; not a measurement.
{"pair": "F–Sr", "atomic_numbers": [9, 38], "series": ["Short-range repulsion between F and another atom", "Short-range repulsion between Sr and another atom"], "about": "The energy of two neutral atoms as they're pushed together, over that of the separate atoms in the same method. It sets how an ion scatters and slows in plasma etching, sputtering and implantation. Each value is that of the lowest electronic state found with the nuclei at rest. A real collision can be too fast to stay in that state, and can eject electrons, and in a solid the neighbours change the last few eV.", "method": "All-electron calculations in PySCF, spin-unrestricted, with scalar relativity (spin-free X2C), Gaussian nuclei, density fitting and no spin–orbit coupling. The basis is Dyall's uncontracted all-electron triple-zeta one, to which we added even-tempered diffuse functions, and d and f functions in its gaps. It has no counterpoise correction. Of the functionals, r²SCAN is the main one, and only ωB97M-V has a term for dispersion.", "search": "At each distance r²SCAN searched the spins and the numbers of filled σ, π, δ and φ orbitals, in the like double-zeta basis, with real orbitals and the symmetry C2v. It moved one electron at a time, tried the neighbouring distances' configurations and orbitals, and tried opposite spins on the two atoms. The other methods ranked up to twelve of its configurations within 2 eV of its lowest, in that basis. Its own lowest few and each of theirs were then run in the triple-zeta basis, where each method gives its lowest. They all start from r²SCAN's orbitals, so they can miss a state that it puts higher or lacks, as where Hartree–Fock would part the two spins further, or slide into another of the same symmetry. No solution's stability was tested, so one may be a saddle point, and too high. For each free atom, up to eight within 2 eV were run in every method. A d-block atom was also run from every high-spin filling of its s and d orbitals, and of their hybrids. Under about 100 eV, Hartree–Fock then made a like search of its own for the pair, and gives the lower of its two results. MP2 and CCSD(T) weren't run on that search's states.", "correlated_methods": "CCSD(T) is unrestricted MP2 in the triple-zeta basis, plus the difference between CCSD(T) and MP2 in the double-zeta one, without its highest empty orbitals. For the pair it's the lowest over the configurations that are lowest in r²SCAN, ωB97M-V or MP2. A run with an amplitude over 0.6 has broken down, and isn't counted, for the pair or for an atom. CCSD(T) also needs the same Hartree–Fock determinant in both bases. So under 100 eV it isn't given where a jump in the difference between their MP2 correlation energies suggests otherwise, as at about 0.2% of points. MP2 and CCSD(T) correlate the outer 35 of the 47 electrons, and are given only at distances where a gap still lies between those and the rest. In MP2 tests of four heavy pairs that freeze shallow shells, that raised the repulsion by up to 4% at 20 to 110 eV, and by up to 16% at a few eV.", "formulas": "ZBL, Kr–C and Molière aren't calculations of this pair. They're the general screened Coulomb formulas that simulators of sputtering and implantation use, with the last two on Firsov's screening length, as in SDTrimSP's manual (Mutzke et al., report IPP 2019-02).", "numerical_checks": "A sample of 89 pairs was searched again, about twice as widely. Atoms with open d shells are the hardest to search, and there is one such atom in 39 of those pairs, and two in 14. Of the sample's 1845 distances, the second search was over 0.05 eV lower at 5 (at worst by 0.08 eV, for Mg–La at 2.2 Å, or 4% of its energy of 2.11 eV), and the first at 4 (at worst by 0.12 eV, for Br–Zr at 2 Å, or 7.1% of its energy of -1.67 eV). At 24 test geometries of 12 pairs, a much finer grid, exact integrals on the same density, and dropping fewer nearly dependent functions each moved r²SCAN's repulsion by at most 0.004 eV, and at most 0.7%.", "lab_check": "This sort of pair hasn't been checked against measurements, which we have only for pairs of noble gases. Pairs of noble gases missed our check against 26 curves of 14 pairs, which were fitted to the scattering of fast beams between 1954 and 1974, and mostly come from one review (Leonas, Sov. Phys. Usp. 15, 266 (1973)). At the middles of those curves, from 0.4 to 78 eV, r²SCAN's closest approach is off by a mean 5.4% (the mark was 5%, the signed mean is +3.7% and the worst 13%), CCSD(T)'s by 5.4% and the ZBL formula's by 9.7%. In its changes between pairs, of a mean 0.61 Å, r²SCAN is off by 21% (the mark was a third), with the right sign in 219 of the 222 over 0.1 Å.", "free_atoms_in_r²SCAN": {"F": {"spin": 1, "highest_filled_level_eV": -10.77}, "Sr": {"spin": 0, "highest_filled_level_eV": -3.58}}, "energies_eV": [{"distance_Å": 0.15, "r²SCAN": 11265.7, "LDA": 11253.7, "PBE0": 11263.4, "ωB97M-V": 11266.9, "Hartree–Fock": 11270.9, "MP2": 11266.4, "CCSD(T)": 11267.3, "ZBL": 11393.2, "Kr–C": 11363.2, "Molière": 10902.9}, {"distance_Å": 0.2, "r²SCAN": 6607.2, "LDA": 6595.3, "PBE0": 6605.4, "ωB97M-V": 6608.8, "Hartree–Fock": 6614.7, "MP2": 6608.9, "CCSD(T)": 6609.9, "ZBL": 6547.3, "Kr–C": 6572.7, "Molière": 6355.6}, {"distance_Å": 0.25, "r²SCAN": 4191.8, "LDA": 4181.8, "PBE0": 4191.0, "ωB97M-V": 4194.0, "Hartree–Fock": 4201.4, "MP2": 4195.2, "CCSD(T)": 4196.3, "ZBL": 4086.3, "Kr–C": 4146.7, "Molière": 4076.2}, {"distance_Å": 0.3, "r²SCAN": 2755.3, "LDA": 2747.2, "PBE0": 2754.6, "ωB97M-V": 2757.0, "Hartree–Fock": 2762.7, "MP2": 2757.3, "CCSD(T)": 2758.1, "ZBL": 2695.9, "Kr–C": 2767.1, "Molière": 2789.3}, {"distance_Å": 0.35, "r²SCAN": 1876.2, "LDA": 1869.0, "PBE0": 1875.5, "ωB97M-V": 1877.3, "Hartree–Fock": 1882.0, "MP2": 1877.3, "CCSD(T)": 1877.7, "ZBL": 1853.0, "Kr–C": 1921.0, "Molière": 1998.2}, {"distance_Å": 0.4, "r²SCAN": 1322.0, "LDA": 1315.6, "PBE0": 1321.3, "ωB97M-V": 1323.0, "Hartree–Fock": 1326.9, "MP2": 1322.9, "CCSD(T)": 1323.2, "ZBL": 1315.1, "Kr–C": 1374.0, "Molière": 1479.8}, {"distance_Å": 0.45, "r²SCAN": 961.9, "LDA": 956.1, "PBE0": 961.4, "ωB97M-V": 962.9, "Hartree–Fock": 966.5, "MP2": 962.8, "CCSD(T)": 963.1, "ZBL": 957.9, "Kr–C": 1006.2, "Molière": 1123.1}, {"distance_Å": 0.5, "r²SCAN": 719.0, "LDA": 713.8, "PBE0": 718.6, "ωB97M-V": 720.0, "Hartree–Fock": 723.5, "MP2": 719.9, "CCSD(T)": 720.3, "ZBL": 712.7, "Kr–C": 751.3, "Molière": 868.2}, {"distance_Å": 0.6, "r²SCAN": 418.4, "LDA": 414.4, "PBE0": 418.3, "ωB97M-V": 419.6, "Hartree–Fock": 422.8, "MP2": 419.4, "CCSD(T)": 419.8, "ZBL": 415.1, "Kr–C": 439.0, "Molière": 539.4}, {"distance_Å": 0.7, "r²SCAN": 243.3, "LDA": 240.2, "PBE0": 243.3, "ωB97M-V": 244.4, "Hartree–Fock": 246.9, "MP2": 244.3, "CCSD(T)": 244.5, "ZBL": 254.6, "Kr–C": 269.6, "Molière": 347.3}, {"distance_Å": 0.8, "r²SCAN": 141.2, "LDA": 138.7, "PBE0": 141.1, "ωB97M-V": 141.9, "Hartree–Fock": 143.6, "MP2": 141.6, "CCSD(T)": 141.9, "ZBL": 162.2, "Kr–C": 172.0, "Molière": 229.0}, {"distance_Å": 0.9, "r²SCAN": 82.86, "LDA": 80.79, "PBE0": 82.81, "ωB97M-V": 83.46, "Hartree–Fock": 85.08, "MP2": 83.21, "CCSD(T)": 83.53, "ZBL": 106.5, "Kr–C": 113.0, "Molière": 153.6}, {"distance_Å": 1.0, "r²SCAN": 49.48, "LDA": 47.68, "PBE0": 49.47, "ωB97M-V": 50.02, "Hartree–Fock": 51.65, "MP2": 49.87, "CCSD(T)": 50.18, "ZBL": 71.59, "Kr–C": 76.02, "Molière": 104.4}, {"distance_Å": 1.1, "r²SCAN": 29.77, "LDA": 28.16, "PBE0": 29.79, "ωB97M-V": 30.28, "Hartree–Fock": 31.97, "MP2": 30.2, "CCSD(T)": 30.52, "ZBL": 49.09, "Kr–C": 52.08, "Molière": 71.69}, {"distance_Å": 1.2, "r²SCAN": 17.49, "LDA": 16.04, "PBE0": 17.56, "ωB97M-V": 18.02, "Hartree–Fock": 19.78, "MP2": 17.94, "CCSD(T)": 18.29, "ZBL": 34.25, "Kr–C": 36.21, "Molière": 49.64}, {"distance_Å": 1.3, "r²SCAN": 9.378, "LDA": 8.052, "PBE0": 9.508, "ωB97M-V": 9.938, "Hartree–Fock": 11.74, "MP2": 9.819, "CCSD(T)": 10.2, "ZBL": 24.26, "Kr–C": 25.46, "Molière": 34.62}, {"distance_Å": 1.4, "r²SCAN": 3.835, "LDA": 2.624, "PBE0": 4.019, "ωB97M-V": 4.416, "Hartree–Fock": 6.202, "MP2": 4.236, "CCSD(T)": 4.645, "ZBL": 17.42, "Kr–C": 18.07, "Molière": 24.28}, {"distance_Å": 1.5, "r²SCAN": 0.044, "LDA": -1.052, "PBE0": 0.272, "ωB97M-V": 0.626, "Hartree–Fock": 2.34, "MP2": 0.399, "CCSD(T)": 0.813, "ZBL": 12.68, "Kr–C": 12.93, "Molière": 17.12}, {"distance_Å": 1.6, "r²SCAN": -2.489, "LDA": -3.474, "PBE0": -2.227, "ωB97M-V": -1.92, "Hartree–Fock": -0.303, "MP2": -2.175, "CCSD(T)": -1.77, "ZBL": 9.332, "Kr–C": 9.303, "Molière": 12.13}, {"distance_Å": 1.8, "r²SCAN": -5.1, "LDA": -5.89, "PBE0": -4.789, "ωB97M-V": -4.574, "Hartree–Fock": -3.137, "MP2": -4.853, "CCSD(T)": -4.473, "ZBL": 5.223, "Kr–C": 4.89, "Molière": 6.152}], "closest_approach": {"about": "The turning point of a head-on collision with that energy in the centre-of-mass frame, by interpolating each method's energies.", "values": [{"energy_eV": 1, "distance_Å": {"r²SCAN": 1.471, "LDA": 1.439, "PBE0": 1.477, "ωB97M-V": 1.488, "Hartree–Fock": 1.546, "MP2": 1.481, "CCSD(T)": 1.494, "ZBL": 2.449, "Kr–C": 2.313, "Molière": 2.352}, "formulas'_errors_in_%_of_r²SCAN's_distance": {"ZBL": 66.5, "Kr–C": 57.2, "Molière": 59.9}, "of_the_methods_but_Hartree–Fock": {"spread_in_%_of_r²SCAN's_distance": 3.7, "against_ZBL": "all stop the atoms closer together"}}, {"energy_eV": 3, "distance_Å": {"r²SCAN": 1.419, "LDA": 1.392, "PBE0": 1.424, "ωB97M-V": 1.433, "Hartree–Fock": 1.48, "MP2": 1.428, "CCSD(T)": 1.438, "ZBL": 2.004, "Kr–C": 1.955, "Molière": 2.016}, "formulas'_errors_in_%_of_r²SCAN's_distance": {"ZBL": 41.3, "Kr–C": 37.8, "Molière": 42.1}, "of_the_methods_but_Hartree–Fock": {"spread_in_%_of_r²SCAN's_distance": 3.3, "against_ZBL": "all stop the atoms closer together"}}, {"energy_eV": 10, "distance_Å": {"r²SCAN": 1.291, "LDA": 1.272, "PBE0": 1.293, "ωB97M-V": 1.299, "Hartree–Fock": 1.328, "MP2": 1.297, "CCSD(T)": 1.303, "ZBL": 1.577, "Kr–C": 1.578, "Molière": 1.656}, "formulas'_errors_in_%_of_r²SCAN's_distance": {"ZBL": 22.2, "Kr–C": 22.2, "Molière": 28.3}, "of_the_methods_but_Hartree–Fock": {"spread_in_%_of_r²SCAN's_distance": 2.4, "against_ZBL": "all stop the atoms closer together"}}, {"energy_eV": 30, "distance_Å": {"r²SCAN": 1.098, "LDA": 1.088, "PBE0": 1.099, "ωB97M-V": 1.102, "Hartree–Fock": 1.113, "MP2": 1.101, "CCSD(T)": 1.103, "ZBL": 1.238, "Kr–C": 1.253, "Molière": 1.34}, "formulas'_errors_in_%_of_r²SCAN's_distance": {"ZBL": 12.7, "Kr–C": 14.1, "Molière": 22.0}, "of_the_methods_but_Hartree–Fock": {"spread_in_%_of_r²SCAN's_distance": 1.4, "against_ZBL": "all stop the atoms closer together"}}, {"energy_eV": 100, "distance_Å": {"r²SCAN": 0.864, "LDA": 0.86, "PBE0": 0.864, "ωB97M-V": 0.866, "Hartree–Fock": 0.869, "MP2": 0.865, "CCSD(T)": 0.866, "ZBL": 0.915, "Kr–C": 0.93, "Molière": 1.011}, "formulas'_errors_in_%_of_r²SCAN's_distance": {"ZBL": 5.9, "Kr–C": 7.6, "Molière": 17.0}, "of_the_methods_but_Hartree–Fock": {"spread_in_%_of_r²SCAN's_distance": 0.6, "against_ZBL": "all stop the atoms closer together"}}, {"energy_eV": 300, "distance_Å": {"r²SCAN": 0.661, "LDA": 0.659, "PBE0": 0.661, "ωB97M-V": 0.662, "Hartree–Fock": 0.664, "MP2": 0.662, "CCSD(T)": 0.662, "ZBL": 0.665, "Kr–C": 0.677, "Molière": 0.735}, "formulas'_errors_in_%_of_r²SCAN's_distance": {"ZBL": 0.6, "Kr–C": 2.4, "Molière": 11.1}, "of_the_methods_but_Hartree–Fock": {"spread_in_%_of_r²SCAN's_distance": 0.4, "against_ZBL": "all stop the atoms closer together"}}, {"energy_eV": 1000, "distance_Å": {"r²SCAN": 0.4436, "LDA": 0.4427, "PBE0": 0.4436, "ωB97M-V": 0.4438, "Hartree–Fock": 0.4444, "MP2": 0.4438, "CCSD(T)": 0.4438, "ZBL": 0.443, "Kr–C": 0.451, "Molière": 0.4722}, "formulas'_errors_in_%_of_r²SCAN's_distance": {"ZBL": -0.1, "Kr–C": 1.7, "Molière": 6.4}, "of_the_methods_but_Hartree–Fock": {"spread_in_%_of_r²SCAN's_distance": 0.3, "against_ZBL": "they disagree on the sign"}}, {"energy_eV": 3000, "distance_Å": {"r²SCAN": 0.2895, "LDA": 0.2891, "PBE0": 0.2895, "ωB97M-V": 0.2896, "Hartree–Fock": 0.2898, "MP2": 0.2896, "CCSD(T)": 0.2896, "ZBL": 0.2866, "Kr–C": 0.2896, "Molière": 0.2898}, "formulas'_errors_in_%_of_r²SCAN's_distance": {"ZBL": -1.0, "Kr–C": 0.0, "Molière": 0.1}, "of_the_methods_but_Hartree–Fock": {"spread_in_%_of_r²SCAN's_distance": 0.2, "against_ZBL": "all stop the atoms farther apart"}}]}, "momentum_transfer_cross_section": {"about": "The classical scattering integral of 1 − cos θ over the impact area, at that energy in the centre-of-mass frame, by our own quadrature. A calculated curve counts only where it's positive, so the pair's attraction is left out. The nuclear stopping is the energy that the moving atom loses to one at rest, integrated over the impact area, and so is that area times half its loss in a head-on collision. It's for the elements' mean masses, and leaves out electronic stopping.", "values": [{"energy_eV": 100, "area_Å²": {"r²SCAN": 2.77, "LDA": 2.73, "PBE0": 2.76, "ωB97M-V": 2.77, "Hartree–Fock": 2.8, "MP2": 2.77, "CCSD(T)": 2.78, "ZBL": 3.19, "Kr–C": 3.29, "Molière": 3.86}, "formulas'_errors_in_%_of_r²SCAN's_area": {"ZBL": 15.3, "Kr–C": 19.1, "Molière": 39.5}, "nuclear_stopping": {"F on Sr": {"energy_in_the_laboratory_eV": 122, "eV_Å²": {"r²SCAN": 98.6, "ZBL": 114.0}}, "Sr on F": {"energy_in_the_laboratory_eV": 561, "eV_Å²": {"r²SCAN": 455.0, "ZBL": 524.0}}}}, {"energy_eV": 300, "area_Å²": {"r²SCAN": 1.68, "LDA": 1.66, "PBE0": 1.67, "ωB97M-V": 1.68, "Hartree–Fock": 1.68, "MP2": 1.68, "CCSD(T)": 1.68, "ZBL": 1.75, "Kr–C": 1.81, "Molière": 2.15}, "formulas'_errors_in_%_of_r²SCAN's_area": {"ZBL": 4.4, "Kr–C": 8.2, "Molière": 28.4}, "nuclear_stopping": {"F on Sr": {"energy_in_the_laboratory_eV": 365, "eV_Å²": {"r²SCAN": 179.0, "ZBL": 187.0}}, "Sr on F": {"energy_in_the_laboratory_eV": 1684, "eV_Å²": {"r²SCAN": 826.0, "ZBL": 863.0}}}}, {"energy_eV": 1000, "area_Å²": {"r²SCAN": 0.826, "LDA": 0.821, "PBE0": 0.825, "ωB97M-V": 0.826, "Hartree–Fock": 0.829, "MP2": 0.826, "CCSD(T)": 0.827, "ZBL": 0.816, "Kr–C": 0.847, "Molière": 0.965}, "formulas'_errors_in_%_of_r²SCAN's_area": {"ZBL": -1.2, "Kr–C": 2.6, "Molière": 16.9}, "nuclear_stopping": {"F on Sr": {"energy_in_the_laboratory_eV": 1217, "eV_Å²": {"r²SCAN": 294.0, "ZBL": 291.0}}, "Sr on F": {"energy_in_the_laboratory_eV": 5612, "eV_Å²": {"r²SCAN": 1360.0, "ZBL": 1340.0}}}}, {"energy_eV": 3000, "area_Å²": {"r²SCAN": 0.369, "LDA": 0.368, "PBE0": 0.369, "ωB97M-V": 0.369, "Hartree–Fock": 0.37, "MP2": 0.369, "CCSD(T)": 0.369, "ZBL": 0.364, "Kr–C": 0.375, "Molière": 0.393}, "formulas'_errors_in_%_of_r²SCAN's_area": {"ZBL": -1.5, "Kr–C": 1.5, "Molière": 6.6}, "nuclear_stopping": {"F on Sr": {"energy_in_the_laboratory_eV": 3650, "eV_Å²": {"r²SCAN": 395.0, "ZBL": 389.0}}, "Sr on F": {"energy_in_the_laboratory_eV": 16836, "eV_Å²": {"r²SCAN": 1820.0, "ZBL": 1790.0}}}}]}, "electronic_states": {"about": "In r²SCAN. The screening is the energy as a share of the bare nuclei's repulsion. The spin is the excess of electrons with one spin over those with the other, or 2S. Where S² is well over S(S + 1), the determinant mixes several spin states, and its spin needn't be the true ground state's. Other methods' spins are given where their lowest configuration's differs. A dipole is positive if the second atom's end is. The next configuration's energy is over the lowest's, and is given only where one that was run lies within 1 eV. It has to differ in its numbers of σ, π, δ or φ electrons, or of doubly filled orbitals.", "values": [{"distance_Å": 0.15, "screening": 0.343, "electrons": "19 σ, 20 π, 8 δ", "spin": 1, "S²": 0.75, "highest_filled_level_eV": -4.79, "dipole_D": 0.75, "starts_tried": 8}, {"distance_Å": 0.2, "screening": 0.268, "electrons": "19 σ, 20 π, 8 δ", "spin": 1, "S²": 0.75, "highest_filled_level_eV": -4.54, "dipole_D": 0.65, "starts_tried": 14}, {"distance_Å": 0.25, "screening": 0.213, "electrons": "21 σ, 20 π, 6 δ", "spin": 3, "S²": 3.75, "highest_filled_level_eV": -4.56, "dipole_D": -0.13, "next_configuration_eV": 0.97, "starts_tried": 16}, {"distance_Å": 0.3, "screening": 0.168, "electrons": "21 σ, 20 π, 6 δ", "spin": 3, "S²": 3.75, "highest_filled_level_eV": -3.84, "dipole_D": 0.19, "next_configuration_eV": 0.79, "starts_tried": 18}, {"distance_Å": 0.35, "screening": 0.133, "electrons": "22 σ, 20 π, 5 δ", "spin": 1, "S²": 0.75, "highest_filled_level_eV": -4.69, "dipole_D": 2.42, "next_configuration_eV": 0.11, "starts_tried": 16}, {"distance_Å": 0.4, "screening": 0.107, "electrons": "22 σ, 20 π, 5 δ", "spin": 1, "S²": 0.75, "highest_filled_level_eV": -4.74, "dipole_D": 2.8, "next_configuration_eV": 0.52, "starts_tried": 11}, {"distance_Å": 0.45, "screening": 0.0879, "electrons": "22 σ, 20 π, 5 δ", "spin": 1, "S²": 0.76, "highest_filled_level_eV": -4.55, "dipole_D": 3.03, "next_configuration_eV": 0.49, "starts_tried": 13}, {"distance_Å": 0.5, "screening": 0.073, "electrons": "22 σ, 20 π, 5 δ", "spin": 1, "S²": 0.76, "highest_filled_level_eV": -4.29, "dipole_D": 3.1, "next_configuration_eV": 0.44, "starts_tried": 17}, {"distance_Å": 0.6, "screening": 0.051, "electrons": "22 σ, 20 π, 5 δ", "spin": 1, "S²": 0.76, "highest_filled_level_eV": -3.29, "dipole_D": 2.67, "next_configuration_eV": 0.81, "starts_tried": 14}, {"distance_Å": 0.7, "screening": 0.0346, "electrons": "22 σ, 20 π, 5 δ", "spin": 1, "S²": 0.76, "highest_filled_level_eV": -1.86, "dipole_D": 1.34, "next_configuration_eV": 0.81, "starts_tried": 19}, {"distance_Å": 0.8, "screening": 0.0229, "electrons": "23 σ, 20 π, 4 δ", "spin": 1, "S²": 0.76, "highest_filled_level_eV": -2.42, "dipole_D": -2.09, "next_configuration_eV": 0.34, "starts_tried": 15}, {"distance_Å": 0.9, "screening": 0.0151, "electrons": "23 σ, 20 π, 4 δ", "spin": 1, "S²": 0.76, "highest_filled_level_eV": -2.42, "dipole_D": -2.56, "next_configuration_eV": 0.59, "starts_tried": 8}, {"distance_Å": 1.0, "screening": 0.01, "electrons": "23 σ, 20 π, 4 δ", "spin": 1, "S²": 0.75, "highest_filled_level_eV": -2.43, "dipole_D": -3.01, "next_configuration_eV": 0.79, "starts_tried": 8}, {"distance_Å": 1.1, "screening": 0.00665, "electrons": "23 σ, 20 π, 4 δ", "spin": 1, "S²": 0.75, "highest_filled_level_eV": -2.46, "dipole_D": -2.98, "next_configuration_eV": 0.98, "starts_tried": 8}, {"distance_Å": 1.2, "screening": 0.00426, "electrons": "23 σ, 20 π, 4 δ", "spin": 1, "S²": 0.75, "highest_filled_level_eV": -2.52, "dipole_D": -2.5, "starts_tried": 8}, {"distance_Å": 1.3, "screening": 0.00248, "electrons": "23 σ, 20 π, 4 δ", "spin": 1, "S²": 0.75, "highest_filled_level_eV": -2.59, "dipole_D": -1.78, "starts_tried": 8}, {"distance_Å": 1.4, "screening": 0.00109, "electrons": "23 σ, 20 π, 4 δ", "spin": 1, "S²": 0.75, "highest_filled_level_eV": -2.67, "dipole_D": -1.01, "starts_tried": 8}, {"distance_Å": 1.5, "screening": 1.35e-05, "electrons": "23 σ, 20 π, 4 δ", "spin": 1, "S²": 0.75, "highest_filled_level_eV": -2.78, "dipole_D": -0.28, "starts_tried": 8}, {"distance_Å": 1.6, "screening": -0.000809, "electrons": "23 σ, 20 π, 4 δ", "spin": 1, "S²": 0.75, "highest_filled_level_eV": -2.89, "dipole_D": 0.4, "starts_tried": 8}, {"distance_Å": 1.8, "screening": -0.00186, "electrons": "23 σ, 20 π, 4 δ", "spin": 1, "S²": 0.75, "highest_filled_level_eV": -3.13, "dipole_D": 1.64, "starts_tried": 8}]}, "convergence_with_the_basis": [{"distance_Å": 0.3, "r²SCAN_eV": {"double_zeta": 2772.3, "triple_zeta": 2755.3, "quadruple_zeta": 2754.3}, "triple_over_quadruple_in_%": 0.0}, {"distance_Å": 0.7, "r²SCAN_eV": {"double_zeta": 245.5, "triple_zeta": 243.3, "quadruple_zeta": 242.9}, "triple_over_quadruple_in_%": 0.2}, {"distance_Å": 1.1, "r²SCAN_eV": {"double_zeta": 30.19, "triple_zeta": 29.77, "quadruple_zeta": 29.7}, "triple_over_quadruple_in_%": 0.2}, {"distance_Å": 1.4, "r²SCAN_eV": {"double_zeta": 3.986, "triple_zeta": 3.835, "quadruple_zeta": 3.801}, "triple_over_quadruple_in_%": 0.9}], "against_VASP": {"about": "How close VASP's PAW files can come. These are other runs than those above: r²SCAN without spin and with Fermi smearing of 0.3 eV, for the pair and its atoms, so that both codes treat spin and occupations alike. The values are free energies. VASP had its PBE-made files, a cubic box of 11 Å and the stated cutoff. Its error is against PySCF with all electrons, and includes those of its frozen cores, its overlapping spheres, its cutoff and its box, and that of PySCF's basis. The box's reached 3.5% in tests with Cs, at 3 eV. VASP's error is given as a percentage only where the all-electron repulsion is over 3 eV. A null is a run that didn't converge or finish, as VASP's may not where its spheres overlap far.", "values": [{"distance_Å": 0.7, "all_electrons_eV": 242.6, "VASP_eV": {"F and Sr_sv at 400 eV": 263.8, "F_h_GW and Sr_sv_GW at 900 eV": 261.2}, "error_in_%": {"F and Sr_sv at 400 eV": 8.8, "F_h_GW and Sr_sv_GW at 900 eV": 7.7}}, {"distance_Å": 0.8, "all_electrons_eV": 140.3, "VASP_eV": {"F and Sr_sv at 400 eV": 171.1, "F_h_GW and Sr_sv_GW at 900 eV": 163.4}, "error_in_%": {"F and Sr_sv at 400 eV": 21.9, "F_h_GW and Sr_sv_GW at 900 eV": 16.5}}, {"distance_Å": 0.9, "all_electrons_eV": 82.1, "VASP_eV": {"F and Sr_sv at 400 eV": 111.5, "F_h_GW and Sr_sv_GW at 900 eV": 97.83}, "error_in_%": {"F and Sr_sv at 400 eV": 35.8, "F_h_GW and Sr_sv_GW at 900 eV": 19.2}}, {"distance_Å": 1.0, "all_electrons_eV": 48.77, "VASP_eV": {"F and Sr_sv at 400 eV": 71.41, "F_h_GW and Sr_sv_GW at 900 eV": 57.64}, "error_in_%": {"F and Sr_sv at 400 eV": 46.4, "F_h_GW and Sr_sv_GW at 900 eV": 18.2}}, {"distance_Å": 1.1, "all_electrons_eV": 29.07, "VASP_eV": {"F and Sr_sv at 400 eV": 44.17, "F_h_GW and Sr_sv_GW at 900 eV": 33.78}, "error_in_%": {"F and Sr_sv at 400 eV": 51.9, "F_h_GW and Sr_sv_GW at 900 eV": 16.2}}, {"distance_Å": 1.2, "all_electrons_eV": 16.81, "VASP_eV": {"F and Sr_sv at 400 eV": 25.75, "F_h_GW and Sr_sv_GW at 900 eV": 18.92}, "error_in_%": {"F and Sr_sv at 400 eV": 53.2, "F_h_GW and Sr_sv_GW at 900 eV": 12.5}}, {"distance_Å": 1.3, "all_electrons_eV": 8.713, "VASP_eV": {"F and Sr_sv at 400 eV": 13.43, "F_h_GW and Sr_sv_GW at 900 eV": 9.252}, "error_in_%": {"F and Sr_sv at 400 eV": 54.1, "F_h_GW and Sr_sv_GW at 900 eV": 6.2}}, {"distance_Å": 1.4, "all_electrons_eV": 3.182, "VASP_eV": {"F and Sr_sv at 400 eV": 5.456, "F_h_GW and Sr_sv_GW at 900 eV": 3.138}, "error_in_%": {"F and Sr_sv at 400 eV": 71.5, "F_h_GW and Sr_sv_GW at 900 eV": -1.4}}, {"distance_Å": 1.5, "all_electrons_eV": -0.599, "VASP_eV": {"F and Sr_sv at 400 eV": 0.486, "F_h_GW and Sr_sv_GW at 900 eV": -0.684}}, {"distance_Å": 1.6, "all_electrons_eV": -3.122, "VASP_eV": {"F and Sr_sv at 400 eV": -2.563, "F_h_GW and Sr_sv_GW at 900 eV": -3.145}}, {"distance_Å": 1.8, "all_electrons_eV": -5.716, "VASP_eV": {"F and Sr_sv at 400 eV": -5.527, "F_h_GW and Sr_sv_GW at 900 eV": -5.698}}, {"distance_Å": 2.0, "all_electrons_eV": -6.47, "VASP_eV": {"F and Sr_sv at 400 eV": -6.402, "F_h_GW and Sr_sv_GW at 900 eV": -6.449}}]}, "run_times": ["a free atom's levels in PySCF, in r²SCAN and then Hartree–Fock, to choose its frozen core, 2 runs (1 atoms): 3 s each on 16 vCPUs (AMD EPYC).", "all-electron runs of a free atom in PySCF: a search of its configurations in r²SCAN, and then LDA, PBE0, ωB97M-V, Hartree–Fock, MP2 and CCSD(T), 2 runs (1 atoms): 6 to 61 s each on 16 vCPUs (AMD EPYC).", "all-electron runs of the pair at each distance in PySCF: a search of its configurations in r²SCAN, and then LDA, PBE0, ωB97M-V, Hartree–Fock, MP2 and CCSD(T) (2 atoms): 2,633 s on 32 vCPUs (Intel Xeon).", "a search of the pair's configurations, in all-electron Hartree–Fock in PySCF (2 atoms): 149 s on 16 vCPUs (AMD EPYC).", "all-electron r²SCAN single points without spin in PySCF, of the pair and its atoms (2 atoms): 52 s on 16 vCPUs (AMD EPYC)."]}